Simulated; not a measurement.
{"material": "amorphous Al₅₃Mg₄₇ oxynitride with 47% N", "family": "silicate glasses and oxynitrides", "design": {"base": "Al", "second": "Mg", "second_percent": 47, "third": null, "third_percent": 0, "fourth": null, "fourth_percent": 0, "nitrogen": 47}, "nominal_atomic_percent": {"Al": 26.18, "Mg": 23.22, "N": 23.78, "O": 26.82}, "method": "One cell of this glass, which learned potentials quenched from the melt and DFT then relaxed. One cell's values scatter about the glass's. Springs kept the hot anions from pairing. So fast a quench leaves more disorder than a real glass has, and the composition may really crystallise or unmix. VASP then calculated the cells in r²SCAN+rVV10 at one k-point, without spin. A cell counts as relaxed if no force is over 0.15 eV/Å. A learned potential proposes how the ions follow a strain or a field, and directions in which it slides are pinned. That can leave one cell's modulus a fifth too high. The moduli are Voigt's averages, an upper bound. Neighbours are counted within 1.32 times the cation's usual distance to its three nearest anions, and their means are over the cations. The mean bond length averages each kind of bond's median. The formation energy is from the elements' crystals and molecules, whose runs had their own cutoff and k-meshes, with no correction. The electrons' responses are plain r²SCAN's. The spectrum is of independent electrons on a finer mesh, with the empty bands raised by HSE06's shift. Tauc's line is fitted where α is 30,000 to 200,000 per cm, and no gap is given where it ends well below the cells' lowest transitions. The index is at 633 nm, from ε∞ in a finite field, with that spectrum's dispersion.", "check_against_measurements": {"summary": "Against measurements on dense films and bulk glasses of oxides and oxynitrides, this method's mean error, and its root-mean-square error in a change, were: density 1% low and 5% (45 cases); Young's modulus 18% low and 21% (29 cases); index 1% high and 3% (34 cases); dielectric constant κ 3% low and 37% (76 cases); Tauc gap 13% low and 23% (31 cases, and 1 with no value). Over amorphous materials of all sorts, they were 1% high and 2% for 50 bond lengths, and 1% high and 13% for 53 coordination numbers. No formation energy or thermal conductivity was compared.", "properties": {"density": {"bar": "met", "least_change_taken_as_resolved": "12%"}, "Young's modulus": {"bar": "missed, with an error in a change of 21% (23% among films), against a bar of 11% and 64% for predicting no change", "least_change_taken_as_resolved": "26%"}, "refractive index": {"bar": "missed, with an error in a change of 4.1% among films, against a bar of 3.5% and 19% for predicting no change", "least_change_taken_as_resolved": "7%"}, "dielectric constant κ": {"bar": "missed, with an error in a change of 37% (45% among films), against a bar of 15% and 90% for predicting no change", "least_change_taken_as_resolved": "57%"}, "Tauc gap": {"bar": "missed, with an error in a change of 23%, against a bar of 9% and 39% for predicting no change", "least_change_taken_as_resolved": "26%"}, "mean bond length": {"bar": "missed, with an error in a change of 2.7% among films, against a bar of 2% and 22% for predicting no change", "least_change_taken_as_resolved": "4%"}, "mean coordination number": {"bar": "missed, with an error in a change of 13% (15% among films), against a bar of 10% and 69% for predicting no change", "least_change_taken_as_resolved": "17%"}}}, "atoms_in_the_cell": {"Al": 26, "Mg": 24, "N": 24, "O": 27}, "density_g_per_cm3": 2.974, "youngs_modulus_gpa": 169.253, "mean_coordination": 4.3, "mean_bond_length_angstrom": 1.96, "formation_energy_ev_per_atom": -2.144, "static_dielectric_constant": 9.775, "refractive_index": 1.91, "tauc_gap_ev": 3.102, "bulk_modulus_gpa": 119.318, "shear_modulus_gpa": 66.973, "electronic_dielectric_constant": 3.517, "hse06_gap_between_levels_at_gamma_ev": 3.311, "failures": [], "structure_from_the_learned_potential": {"cubic_cell_side_angstrom": 10.485, "positions_angstrom": {"Al": [[1.658, 0.9, 1.965], [4.796, 0.982, 8.459], [10.352, 4.649, 5.472], [7.635, 0.003, 7.547], [1.671, 6.285, 3.215], [10.279, 9.561, 3.749], [1.947, 1.711, 8.246], [2.589, 10.027, 9.94], [9.955, 5.799, 0.756], [4.277, 5.02, 2.282], [4.179, 3.912, 7.561], [9.097, 4.971, 8.586], [4.075, 2.532, 0.433], [2.529, 9.01, 3.91], [3.767, 7.723, 1.525], [1.189, 4.65, 8.314], [4.534, 10.332, 1.727], [0.957, 8.384, 1.242], [7.556, 9.474, 2.08], [7.6, 8.679, 5.05], [7.262, 5.707, 4.927], [6.903, 1.092, 10.413], [1.528, 1.386, 5.03], [9.367, 1.409, 1.896], [4.075, 2.106, 3.501], [2.613, 9.629, 6.946]], "Mg": [[2.453, 3.971, 5.012], [6.571, 2.154, 2.322], [10.32, 9.224, 7.019], [8.593, 8.015, 9.558], [5.219, 8.734, 6.697], [3.996, 5.955, 9.73], [5.028, 0.977, 5.726], [10.113, 7.015, 4.541], [7.052, 3.069, 7.355], [7.917, 4.608, 2.749], [1.581, 4.002, 0.906], [10.23, 0.05, 9.625], [7.644, 1.095, 4.788], [6.59, 4.299, 10.095], [5.329, 4.036, 4.794], [1.41, 7.424, 9.264], [6.349, 6.187, 7.595], [5.74, 8.661, 9.827], [6.838, 6.858, 1.687], [10.352, 3.517, 3.146], [5.031, 7.425, 3.907], [2.719, 6.499, 6.251], [9.992, 2.399, 6.934], [9.712, 2.811, 10.073]], "N": [[5.948, 2.58, 0.425], [1.383, 0.102, 3.75], [6.363, 0.219, 8.94], [3.561, 4.303, 0.65], [0.485, 2.314, 1.599], [8.886, 10.446, 2.894], [10.185, 4.483, 7.244], [5.82, 2.027, 4.149], [9.467, 8.759, 5.225], [0.499, 2.901, 5.018], [4.066, 9.038, 2.864], [1.184, 10.108, 0.69], [8.965, 5.312, 4.386], [6.704, 10.024, 5.92], [0.878, 8.03, 3.062], [3.274, 1.312, 9.468], [1.28, 5.733, 4.945], [8.986, 9.578, 8.374], [1.687, 9.236, 8.463], [0.109, 4.732, 9.881], [6.116, 5.421, 3.315], [3.528, 1.388, 1.9], [3.089, 8.44, 5.62], [3.415, 6.483, 2.884]], "O": [[0.56, 5.269, 2.117], [7.436, 8.472, 0.606], [3.918, 4.808, 6.077], [4.171, 10.399, 7.188], [5.244, 4.796, 8.665], [2.338, 7.477, 0.482], [3.235, 1.845, 5.035], [8.444, 2.755, 2.658], [10.238, 7.489, 0.195], [5.199, 7.615, 8.274], [2.431, 3.395, 7.856], [7.041, 8.29, 3.304], [8.053, 6.351, 8.654], [8.078, 3.571, 8.999], [6.61, 7.234, 5.657], [8.221, 5.508, 1.058], [0.27, 1.822, 8.743], [5.132, 6.89, 0.667], [6.718, 4.615, 6.207], [5.133, 2.394, 7.343], [3.716, 3.82, 3.485], [2.303, 6.036, 8.253], [6.328, 0.211, 1.558], [4.128, 9.438, 0.213], [8.681, 1.193, 0.244], [1.533, 0.696, 6.696], [8.218, 1.619, 6.699]]}}, "structure_relaxed_by_dft": {"cubic_cell_side_angstrom": 10.465, "positions_angstrom": {"Al": [[1.656, 0.902, 1.963], [4.785, 0.975, 8.445], [10.326, 4.635, 5.459], [7.614, 10.461, 7.525], [1.673, 6.269, 3.211], [10.265, 9.542, 3.74], [1.943, 1.695, 8.23], [2.586, 10.002, 9.932], [9.94, 5.79, 0.755], [4.26, 5.006, 2.284], [4.17, 3.9, 7.556], [9.077, 4.957, 8.577], [4.069, 2.533, 0.429], [2.528, 8.988, 3.902], [3.768, 7.726, 1.51], [1.186, 4.642, 8.292], [4.535, 10.318, 1.735], [0.952, 8.364, 1.238], [7.549, 9.453, 2.078], [7.591, 8.66, 5.048], [7.244, 5.694, 4.907], [6.898, 1.083, 10.391], [1.517, 1.376, 5.019], [9.356, 1.408, 1.889], [4.061, 2.099, 3.502], [2.607, 9.605, 6.935]], "Mg": [[2.445, 3.951, 5.02], [6.556, 2.146, 2.315], [10.323, 9.275, 7.006], [8.575, 7.996, 9.528], [5.198, 8.712, 6.675], [3.99, 5.967, 9.704], [5.016, 0.973, 5.721], [10.101, 7.005, 4.539], [7.043, 3.059, 7.338], [7.895, 4.597, 2.736], [1.576, 4.001, 0.89], [10.204, 0.052, 9.619], [7.617, 1.082, 4.775], [6.581, 4.293, 10.071], [5.311, 4.03, 4.786], [1.388, 7.412, 9.24], [6.327, 6.172, 7.571], [5.729, 8.632, 9.813], [6.829, 6.846, 1.678], [10.336, 3.522, 3.136], [5.03, 7.406, 3.894], [2.71, 6.487, 6.242], [9.974, 2.386, 6.919], [9.695, 2.802, 10.058]], "N": [[5.939, 2.573, 0.418], [1.385, 0.101, 3.733], [6.349, 0.206, 8.923], [3.56, 4.306, 0.643], [0.49, 2.319, 1.592], [8.876, 10.427, 2.89], [10.161, 4.48, 7.228], [5.805, 2.024, 4.142], [9.455, 8.758, 5.223], [0.493, 2.89, 5.01], [4.069, 9.025, 2.871], [1.18, 10.09, 0.696], [8.948, 5.302, 4.368], [6.677, 9.999, 5.904], [0.874, 8.014, 3.06], [3.268, 1.308, 9.461], [1.28, 5.712, 4.936], [8.967, 9.558, 8.357], [1.682, 9.229, 8.457], [0.114, 4.725, 9.858], [6.096, 5.408, 3.306], [3.521, 1.389, 1.896], [3.074, 8.422, 5.612], [3.412, 6.481, 2.867]], "O": [[0.565, 5.262, 2.11], [7.436, 8.455, 0.607], [3.914, 4.799, 6.074], [4.156, 10.382, 7.175], [5.231, 4.792, 8.651], [2.337, 7.471, 0.469], [3.221, 1.838, 5.039], [8.427, 2.755, 2.637], [10.217, 7.474, 0.193], [5.176, 7.597, 8.255], [2.425, 3.385, 7.843], [7.04, 8.266, 3.301], [8.015, 6.324, 8.651], [8.067, 3.552, 8.983], [6.59, 7.215, 5.642], [8.208, 5.49, 1.048], [0.27, 1.816, 8.726], [5.135, 6.904, 0.651], [6.707, 4.603, 6.191], [5.127, 2.388, 7.337], [3.695, 3.812, 3.487], [2.294, 6.029, 8.233], [6.323, 0.208, 1.559], [4.122, 9.414, 0.227], [8.672, 1.187, 0.241], [1.504, 0.677, 6.678], [8.204, 1.611, 6.675]]}}, "run_times": ["melt and quench on the learned potential PET-MAD-S 1.6 (with VASP's single points, to correct its pressure), 6 runs (97 to 101 atoms): 6,075 to 8,421 s each on 4 vCPUs (AMD EPYC).", "r²SCAN+rVV10 relaxation in VASP, 6 runs (97 to 101 atoms): 258 to 775 s each on 16 vCPUs (AMD EPYC).", "r²SCAN response to a field in VASP, 4 runs (97 to 101 atoms): 527 to 867 s each on 16 vCPUs (AMD EPYC, Intel Xeon).", "r²SCAN+rVV10 force constants in VASP, 4 runs (97 to 101 atoms): 465 to 689 s each on 16 vCPUs (AMD EPYC, Intel Xeon).", "r²SCAN+rVV10 elastic constants in VASP, 6 runs (97 to 101 atoms): 676 to 956 s each on 16 vCPUs (AMD EPYC, Intel Xeon).", "HSE06 levels in VASP, 4 runs (97 to 101 atoms): 112 to 142 s each on 16 vCPUs (AMD EPYC, Intel Xeon).", "r²SCAN optical spectrum in VASP, 4 runs (97 to 101 atoms): 405 to 451 s each on 16 vCPUs (AMD EPYC)."]}